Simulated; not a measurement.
{"formula": "AlP", "space_group": "P6_3mc", "property": "phonon spectrum", "method": {"name": "harmonic phonons by finite displacements in r²SCAN", "program": "The DFT code for the forces and phonopy 4.13 for the interpolation, with our own scripts for the force constants and sums", "known_error": "In our tests of r²SCAN on insulators without moments, the highest optical frequency at Γ, without any longitudinal shift, was typically 1.3% from the measured one (91 crystals) and the entropy at 298 K 1.2% (62), with nine in ten within about 6 and 4%, but one soft polar mode was 30% too low."}, "notes": ["The force constants are from frozen waves at 12 distinct wavevectors, on a superlattice that is at least 15 Å across.", "The LO–TO splitting is from Born charges and ε∞ found by perturbation theory with r²SCAN.", "The optical frequencies at Γ are without the shift of the longitudinal modes.", "The sums over the modes are given whether or not the crystal survives to each temperature, and leave out anharmonicity and thermal expansion.", "An instability between the calculated wavevectors could be missed, as could a weak one to a uniform strain.", "The Debye temperature is that of a Debye spectrum with the same mean frequency, and can lie far from the usual one, which rests on the sound waves.", "The dispersion's lines are in the reciprocal axes of the conventional cell, and run from Γ up to the wave that doubles the primitive cell. A point with * is interpolated, which is least sure for the lowest branches, and can make a real mode imaginary. At ζ = 0 the longitudinal modes have their shift for that direction.", "The remaining notes are on the crystal's structure and ground state.", "The gap in r²SCAN is typically 20 to 30% too narrow, by our tests."], "structure": {"cell": {"a": 3.868, "c": 6.35}, "sites": [["Al", "2b", "1/3", "2/3", 0], ["P", "2b", "1/3", "2/3", 0.3748]], "relaxed_in": "r²SCAN", "starting_structure": "a calculated one from the Alexandria database"}, "values": {"has_imaginary_modes": false, "highest_frequency_cm-1": 498, "optical_frequencies_at_gamma_cm-1": [112, 112, 347, 400, 421, 421, 433, 438, 438], "highest_longitudinal_frequency_at_gamma_cm-1": 498, "frequencies_at_zone_boundary_cm-1": {"A": [89, 89, 89, 89, 218, 218, 428, 428, 428, 428, 467, 467], "M": [112, 151, 165, 199, 292, 333, 387, 409, 417, 423, 425, 429], "L": [140, 140, 144, 144, 344, 344, 398, 398, 414, 414, 433, 433]}, "dispersion_cm-1": {"(ζ, 0, 0)": {"ζ = 0": [0, 0, 0, 112, 112, 347, 400, 421, 421, 433, 438, 497], "ζ = 1/8*": [51, 51, 102, 123, 150, 334, 394, 417, 427, 431, 436, 491], "ζ = 1/4": [90, 101, 142, 187, 204, 318, 379, 412, 421, 429, 435, 475], "ζ = 3/8*": [108, 143, 152, 206, 259, 338, 367, 409, 417, 425, 433, 450], "ζ = 1/2": [112, 151, 165, 199, 292, 333, 387, 409, 417, 423, 425, 429]}, "(ζ, ζ, 0)": {"ζ = 0": [0, 0, 0, 112, 112, 347, 400, 421, 421, 433, 438, 497], "ζ = 1/6*": [114, 124, 165, 200, 202, 317, 373, 411, 423, 431, 433, 463], "ζ = 1/4": [159, 168, 196, 203, 256, 326, 354, 406, 420, 422, 431, 435], "ζ = 1/3*": [187, 188, 188, 210, 293, 293, 376, 376, 419, 419, 424, 436], "ζ = 1/2": [112, 151, 165, 199, 292, 333, 387, 409, 417, 423, 425, 429]}, "(0, 0, ζ)": {"ζ = 0": [0, 0, 0, 112, 112, 347, 400, 421, 421, 438, 438, 498], "ζ = 1/8*": [27, 27, 58, 111, 111, 332, 411, 422, 422, 437, 437, 496], "ζ = 1/4": [52, 52, 107, 107, 115, 301, 423, 423, 431, 435, 435, 490], "ζ = 3/8*": [73, 73, 101, 101, 169, 263, 425, 425, 432, 432, 450, 480], "ζ = 1/2": [89, 89, 89, 89, 218, 218, 428, 428, 428, 428, 467, 467]}}, "density_of_states": {"bin_width_cm-1": 25, "percent_of_modes": [0, 0, 1, 2, 5, 10, 9, 7, 2, 1, 2, 3, 4, 4, 2, 5, 24, 15, 3, 1]}, "mean_frequency_cm-1": 307, "mean_frequency_by_element_cm-1": {"Al": 310, "P": 305}, "debye_temperature_of_the_mean_frequency_K": 589, "widest_gap_cm-1": 7, "branch_groups": [{"branches": 6, "range_cm-1": [0, 347], "kinetic_energy_percent": {"P": 54, "Al": 46}}, {"branches": 6, "range_cm-1": [354, 498], "kinetic_energy_percent": {"Al": 54, "P": 46}}], "zero_point_energy_meV_per_atom": 57.1, "vibrational_free_energy_meV_per_atom": {"50 K": 57, "100 K": 56, "200 K": 47, "298 K": 30, "600 K": -61, "1000 K": -238}, "vibrational_entropy_J_per_K_mol_atoms": {"50 K": 0.9, "100 K": 4.4, "200 K": 12.9, "298 K": 20.4, "600 K": 36.0, "1000 K": 48.4}, "isochoric_heat_capacity_J_per_K_mol_atoms": {"50 K": 2.6, "100 K": 8.1, "200 K": 16.6, "298 K": 20.4, "600 K": 23.7, "1000 K": 24.5}, "isochoric_specific_heat_at_298_K_J_per_g_K": 0.705, "mean_on_site_force_constant_N_per_m": {"Al": 179, "P": 198}, "rms_displacement_along_one_axis_at_298_K_Å": {"Al": 0.084, "P": 0.08}, "rms_displacement_along_one_axis_at_0_K_Å": {"Al": 0.051, "P": 0.048}, "rms_displacement_by_axis_at_298_K_Å": {"Al": {"c": 0.084, "perpendicular to c": 0.084}, "P": {"c": 0.079, "perpendicular to c": 0.08}}}, "measured": ["Measured on AlP (F-43m): Debye temperature 687 K (300 K).", "Measured on AlP (zincblende, F-43m): heat capacity 42 J/(mol K) (298.15 K).", "Measured on AlP (zincblende, F-43m): heat capacity 42 J/(mol K), or 21 J/(K·mol of atoms) (298.15 K).", "Measured on AlP (zincblende, F-43m): heat capacity 42.2 J/(mol K).", "Measured on AlP (zincblende, F-43m): standard entropy 23.6 J/(K·mol of atoms) (298.15 K).", "Measured on AlP (F-43m): standard entropy 11.3 cal/(mol K) (298 K).", "Measured on AlP (zinc blende, F-43m): standard entropy 47 J/(mol K), or 23.5 J/(K·mol of atoms) (298 K).", "Measured on AlP (zincblende, F-43m): zone-centre LO phonon 62.1 meV.", "Measured on AlP (cubic, F-43m): zone-centre LO phonon 15 THz, or 500 cm⁻¹."], "ground_state": {"method": "r²SCAN", "program": "dft", "energy_above_hull_meV_per_atom": 5, "magnetic_order": "none"}, "notes_on_the_results": {"notes": ["The zone's boundary is listed only where a wave doubles the cell. The softest mode there has 53% of its kinetic energy on P and 47% on Al, and moves the atoms mostly perpendicular to c.", "The remaining notes are on the crystal's structure and ground state.", "The crystal lies 5 meV per atom above another structure of this formula, a measured one (COD 9008831) in space group F-43m."]}, "run_times": {"this_property": ["r²SCAN single point, 5 runs (4 atoms, 8×8×8 k-mesh): 10 to 17 s each on 4 vCPUs (AMD EPYC), summing to 74 s.", "r²SCAN single point, 44 runs: from 6 s (8 atoms, 256 k-points) to 15 s (16 atoms, 128 k-points) on 16 vCPUs (AMD EPYC), summing to 8.1 min.", "r²SCAN DFPT permittivity and Born charges with their ground state (4 atoms, 245 k-points, 847-point k-mesh for the density and further k-points of its own for the field's response): 31 s on 4 vCPUs (AMD EPYC).", "phonopy, phonon spectrum and thermal properties from given force constants (4 atoms): 2 s on 4 vCPUs (AMD EPYC).", "phonopy, phonon density of states from given force constants (4 atoms): 2 s on 4 vCPUs (AMD EPYC).", "phonopy, phonon dispersion from given force constants (4 atoms): 1 s on 4 vCPUs (AMD EPYC).", "Together these used 2.3 vCPU-hours."]}}